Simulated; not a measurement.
{"what": "the Zn 2p XPS line, atom by atom", "series": ["the Zn 2p line in this stack, by the atom's bonds and depth, with typical atoms of the commonest and the most unlike bondings", "the core lines of amorphous Al₂O₃ on amorphous InGaZnO₄ and of stacks made from the same glass, by the channel's share of In among In and Ga"], "stack": "amorphous Al₂O₃ on amorphous InGaZnO₄", "model": "The clean cell has 270 atoms and is 11.0 × 11.0 Å in the plane. It repeats 14 Å of amorphous InGaZnO₄ and 11 Å of amorphous Al₂O₃, with no vacuum. The periodic stack has 14 Å of amorphous InGaZnO₄ and 11 Å of amorphous Al₂O₃, with two abrupt interfaces and no hydrogen. Both glasses were melted and quenched together, with walls to keep their cations from mixing, on the learned potential NEP89, and then annealed on the learned potential PET-MAD, while a restraint kept the layers from polarising along the normal. This one was chosen from 8 that r²SCAN relaxed, by their energies, gaps, built-in fields and odd coordinations. r²SCAN aged it by keeping whichever of 630 local disturbances lowered it, and relaxed its atoms and its period at a fixed area. The disorder of so small a cell leaves a built-in field of about 0.4 V/nm in the amorphous InGaZnO₄, in r²SCAN. It is one model of many possible local structures.", "method": "XPS binding energies by ΔSCF in VASP 6.6.1, with plane waves to 420 eV and PAW potentials, in the screened hybrid HSE06, the meta-GGA r²SCAN and the GGA PBEsol, each self-consistent. A binding energy is the total energy with one core electron taken from one atom, less the ground state's, with the atoms held. The valence electrons relax about the hole. The hole is spherical and has no spin, and the other core electrons are frozen, so there are no multiplets, spin–orbit splittings, satellites or widths. The structures were relaxed beforehand in our DFT code's HSE06. The runs have the one k-point (¼, ¼, ¼). The electron leaves the cell, and the hole's periodic images are removed by this study's own solution of Komsa and Pasquarello's model, with the layers' calculated optical permittivities. That leaves a lone hole at its nearest interface, with the thick layer on each side going on for ever, and with any layer of under 8.5 Å between them as it is. No layer has free carriers. The PAW files are Al_GW, Ga_d, In_d, O and Zn. VASP's warning from BRMIX comes once, as a charged cell's run starts from neutral atoms' densities, and is harmless there. Where mixing didn't settle, a run went on by direct minimisation, and any error from FEXCP is that first try's.", "known_errors": "Against measurements, this study's HSE06 values (r²SCAN's at metals) were off on average by 0.32 eV (28.4%) in 55 shifts of atoms at interfaces or defects (with the right sign in 50 of the 51 of 0.3 eV or more), 0.33 eV (12.1%) in 16 shifts between layers (with the right sign in 16 of the 16 of 0.3 eV or more) and 0.42 eV (42% of a typical shift of 1 eV) in 38 lines counted from another element's or from a metal's Fermi level. Our marks are 25% with nine right signs in ten for each of the first two groups, and 0.5 eV for the third. By those, the first misses. Without GeO₂'s values, whose miss led us to change Ge's PAW file, the first group was 0.29 eV (26.6%) off, and the first misses. 49 more measured values have no calculated one. A measured peak's assignment to a bonding is itself often inferred, and some were measured on another shell, as Ga's and Ge's 3d. As a test of the frozen core, HSE06's shifts between gas molecules were set against all-electron ΔSCF in PySCF: Zn 2p was, on average over 2 shifts, 0.07 eV (5%) too small. In r²SCAN, a cell of twice the area moved six shifts in three clean stacks by up to 0.04 eV (4% of a shift of 1 eV), and a 4 × 4 mesh of k-points by up to 0.01. A shift between two layers includes this model's interface dipole. Its error can only be judged from the band offsets, which have the functional's own error too. In our DFT code's HSE06 its barrier for holes from amorphous InGaZnO₄ into amorphous Al₂O₃, as a mean over its interfaces, is 1.21 eV (127%) under one laboratory's measurement, and has the opposite sign, so which side's band edge is the higher is probably wrong here.", "conventions": "A shift is positive where the binding energy is higher, and counts from a layer's mean line in the clean stack: Zn 2p from that of the amorphous InGaZnO₄. A mean line is that of the layer's regular inner atoms, with their mean initial state and the mean screening of up to three of them. A shift's initial-state part is that of the core's Kohn–Sham level in the ground state, and its final-state part is the rest, which comes from how the hole is screened. Where both layers have an element, each atom's shift counts from the layer in which it lies. No shift between the two layers is given, since this model's interface dipole is probably far from a real stack's. Each binding energy is calculated as a difference from the same line in a gas, and put on an absolute scale by the measured Zn 2p₃/₂ at 1029.1 eV in Zn (as given in J. Chem. Phys., 68, 696, 1978). A shift uses no measured value. The valence edge of amorphous InGaZnO₄ is its bulk's, at the layer's middle in the clean stack, in each functional's own bands, and a crystal's includes spin–orbit coupling. Its distance from this cell's last filled level is our DFT code's, with r²SCAN's for PBEsol. A measurement from the Fermi level is higher by that level's height over the edge. An IAO charge is an atom's charge in our DFT code's intrinsic atomic orbitals, in HSE06, without the hole. Atoms keep their numbers in the clean stack. A depth counts from the plane that divides two layers, which an interface's own atoms can lie on either side of. Interface 1 is amorphous InGaZnO₄ under amorphous Al₂O₃. Interface 2 is amorphous InGaZnO₄ over amorphous Al₂O₃.", "mean_lines": [{"line": "Zn 2p", "layer": "amorphous InGaZnO₄", "inner_atoms": 12, "of_which_a_hole_counts_in_the_mean": 3, "shift_eV": "the zero", "Zn 2p₃/₂ binding energy from the valence edge of amorphous InGaZnO₄, eV": {"HSE06": 1019.09, "r²SCAN": 1019.77, "PBEsol": 1019.91}, "standard_deviation_of_their_initial_state_shifts_in_PBEsol_eV": 0.21, "slope_of_the_layer's_initial_state_shifts_along_z_in_PBEsol_eV_per_nm": -0.08, "part of the line that is screening by the other layers, in the continuum model, eV": 0.03}], "atoms_with_a_hole": [{"atom": "Zn60", "place": "7.1 Å into the amorphous InGaZnO₄ from interface 1", "bonds_angstrom": {"O140": 2.028, "O95": 2.034, "O129": 2.098, "O263": 2.102, "O68": 2.297}, "iao_charge": 1.52, "Zn 2p shift, eV": {"HSE06": 0.34, "r²SCAN": 0.33, "PBEsol": 0.25}, "parts_of_PBEsol's_shift_eV": {"initial_state": 0.15, "final_state": 0.1}}, {"atom": "Zn50", "place": "6.8 Å into the amorphous InGaZnO₄ from interface 1", "bonds_angstrom": {"O258": 1.974, "O195": 2.002, "O224": 2.043, "O75": 2.081, "O243": 2.276}, "iao_charge": 1.53, "Zn 2p shift, eV": {"HSE06": -0.44, "r²SCAN": -0.42, "PBEsol": -0.39}, "parts_of_PBEsol's_shift_eV": {"initial_state": -0.41, "final_state": 0.02}}, {"atom": "Zn44", "place": "1.8 Å into the amorphous InGaZnO₄ from interface 1", "bonds_angstrom": {"O193": 1.911, "O74": 1.959, "O264": 2.085, "O138": 2.104}, "iao_charge": 1.52, "Zn 2p shift, eV": {"HSE06": 0.26, "r²SCAN": 0.27, "PBEsol": 0.25}, "parts_of_PBEsol's_shift_eV": {"initial_state": 0.1, "final_state": 0.15}}, {"atom": "Zn45", "place": "3.5 Å into the amorphous InGaZnO₄ from interface 2", "bonds_angstrom": {"O131": 1.895, "O247": 1.902, "O128": 1.93, "O100": 2.12}, "iao_charge": 1.49, "Zn 2p shift, eV": {"HSE06": -0.32, "r²SCAN": -0.3, "PBEsol": -0.28}, "parts_of_PBEsol's_shift_eV": {"initial_state": -0.16, "final_state": -0.12}}, {"atom": "Zn54", "place": "6.7 Å into the amorphous InGaZnO₄ from interface 2", "bonds_angstrom": {"O127": 1.923, "O265": 1.961, "O237": 2.01, "O248": 2.06}, "iao_charge": 1.51, "Zn 2p shift, eV": {"HSE06": -0.03, "r²SCAN": -0.04, "PBEsol": -0.01}, "parts_of_PBEsol's_shift_eV": {"initial_state": -0.03, "final_state": 0.02}}], "agreement_of_the_functionals_on_those_shifts": {"margin": 0.1, "all methods": {"on_each_atom's_sign": {"agree": 4, "disagree": 0, "too_close_to_tell": 1}, "on_each_pair's_order": {"agree": 9, "disagree": 0, "too_close_to_tell": 1}}, "r²SCAN against HSE06": {"on_each_atom's_sign": {"agree": 4, "disagree": 0, "too_close_to_tell": 1}, "on_each_pair's_order": {"agree": 9, "disagree": 0, "too_close_to_tell": 1}, "mean_difference": 0.006, "mean_absolute_difference_as_percent_of_the_mean_size": 5.0, "mean_absolute_difference_in_changes_between_atoms_as_percent_of_their_mean_size": 4.2}, "PBEsol against HSE06": {"on_each_atom's_sign": {"agree": 4, "disagree": 0, "too_close_to_tell": 1}, "on_each_pair's_order": {"agree": 9, "disagree": 0, "too_close_to_tell": 1}, "mean_difference": 0.002, "mean_absolute_difference_as_percent_of_the_mean_size": 15.1, "mean_absolute_difference_in_changes_between_atoms_as_percent_of_their_mean_size": 15.4}}, "PBEsol's initial-state shifts of all the Zn atoms, with no hole": [{"layer": "amorphous InGaZnO₄", "bonded_to": "four O", "atoms": 16, "mean_eV": 0.05, "range_eV": [-0.41, 0.49]}, {"layer": "amorphous InGaZnO₄", "bonded_to": "five O", "atoms": 4, "mean_eV": -0.09, "range_eV": [-0.41, 0.15]}], "median minutes for one hole on 32 CPUs, with each functional starting from the last one's orbitals": {"PBEsol": 6.0, "r²SCAN": 5.5, "HSE06": 56.6}, "run_times": ["single points of the ground state in VASP, in PBEsol, then r²SCAN, then HSE06 (270 atoms): 6,063 s on 32 vCPUs (AMD EPYC).", "single points with a core hole in VASP, in PBEsol, then r²SCAN, then HSE06, 5 runs (270 atoms): 3,733 to 5,270 s each on 32 vCPUs (AMD EPYC)."]}